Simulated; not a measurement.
{"what": "Modifying a surface, as before an etch: added N, on bare Al(100)", "coverage": "16 N atoms in the cell, which is 12.6 per nm², or 1 for each (1×1) cell of the unreconstructed face", "series": "The coverage changes, through 1, 4, 8, 12, 16 and 24 in the cell.", "method": "Plane-wave PAW DFT in our DFT code, with a smooth cutoff centred on 570 eV, a Γ-centred 3×3 mesh, a dipole correction, and Gaussian smearing of 0.2 eV, extrapolated to zero. Slabs and gases were relaxed in r²SCAN+rVV10. RPBE and rev-vdW-DF2 are single points on the r²SCAN+rVV10 structures and lattice, and of those only rev-vdW-DF2 has dispersion. The cell keeps the untreated lattice, so a modified layer can be strained. Energies have no zero-point, thermal or spin–orbit terms, and none is a barrier. Each slab's energy had a search for lower electronic states, spin-polarised ones included. Each gas is the lowest of a few shapes, in each functional's own lowest spin, which needn't be the measured ground state.", "starting_surface": "Al₈₀, over 127.3 Å². The slab was cut from the bulk crystal, with 5 atomic layers. The lowest 2 are held at the bulk's places.", "search": "Basin hopping with short anneals, on the learned potentials PET-MAD-XS and PET-MAD-S (1.6), which have no spin, tried 31,099 structures, with the added atoms on the surface, in its bonds and beneath it. From the lowest, 200 more were tried on another learned potential. The lowest structures at a neighbouring coverage (after a further search) and with other added elements were also tried here, first on a learned potential. The surface's own atoms could move, but none was added or lost. A structure didn't count if a molecule had come off, if two like added atoms had bonded, if one lay among the held atoms, or if it stood over 6 Å above the starting top. DFT calculated 19 of them and relaxed 12, with PET-MAD-S choosing the optimiser's steps. DFT ranked them without spin, apart from the few that had a search for lower states. The lowest in this cell needn't be the real surface's form, nor one that it can reach.", "known_errors": "This kind's check against measurements passed for structures, and missed for energies and levels. In r²SCAN+rVV10, 25 bond lengths of adatoms on metals, Si and Ge were off by a mean 1.3% (0.03 Å), and the commonest site was right in all 30 layers, though for I on Ni(100) the lowest structure was a rebuilt one, and not the measured overlayer. It overbound H, O, Cl and I on metals by a mean 12% of the bond to the free atom (0.41 eV in 14 cases, against a mark of 8%), and by 28% in the four with a halogen. On those 14, rev-vdW-DF2 erred by 12% and RPBE by 5%. They take the lowest calculated coverage, which can be below the measured one. In r²SCAN+rVV10, eight changes of a work function, ionisation energy or electron affinity were off by a mean 38% (0.51 eV, against a mark of 25%), and 11 of 12 measured signs were right. The largest error was 87% (2.6 eV), for O on diamond, where the search found a rebuilt layer that the real surface needn't have. Against nine measured enthalpies of reactions among main-group gases, the bare electronic energies were off by a mean 2% (0.16 eV) in r²SCAN+rVV10, 8% in RPBE, 5% in rev-vdW-DF2 and 2% in HSE06. Against four of tungsten's fluorides, which also lack spin–orbit coupling, r²SCAN+rVV10 overbound by a mean 7% (0.9 eV). Removal energies haven't been checked against measurements, and aren't etch rates. They can jump by several eV between coverages, with how well the hole heals. Of about 1,600 whose remaining atoms another calculation also reached, a fifth were over 10% lower with the rest in its lowest known form. RPBE's removal energies can be far below the others'. In one test each on Si, TiN and HfO₂, relaxing the slabs in RPBE at its own volume raised them by 1, 5 and 19% (up to 0.65 eV), which closed under a fifth of that difference. A second search, twice as hard and from another seed, ended over 0.05 eV a cell above or below the first in 3 of 78 plain overlayers, and in 33 of 76 rebuilt layers. Those 33 differed by a median 3% of the mean reaction energy (0.04 eV), and four by over 10%. On the same structures and one k-point, VASP differed from our DFT code by a mean 0.7% in both 173 reaction energies (0.01 eV) and 100 removal energies (0.03 eV). Lower structures can still have been missed. A rebuilt layer's shift of levels depends on the structure that its search ended in, which all the methods share. In 76 such layers a second search moved it by a mean 22% (0.24 eV) in r²SCAN+rVV10, and by up to 2 eV, with a change of sign. It moved 78 plain overlayers' shifts by a mean 4%, and seven of those by 0.05 to 0.5 eV.", "lowest_structure_in_r²SCAN+rVV10": "Back bonds broken in the cell: 54. Added atoms that lie beneath a neighbour: 1. Atoms other than H, N, O, S and halogens that lie over 1.2 Å from the starting places that they best match: 16 Al (up to 2.3 Å; 1 lifted by over 1.5 Å, and at most 1.6). With so many moved, another matching of the atoms could give far fewer broken and new bonds. New bonds among the surface's own atoms: 5 Al–Al.", "reaction_energies_eV (negative is downhill)": [{"reaction": "1/2 N₂(g) → N(surface)", "mean_from_the_starting_surface": {"r²SCAN+rVV10": -2.3, "RPBE": -1.62, "rev-vdW-DF2": -2.19}, "methods_on_its_sign": "they agree", "mean_from_12_to_16_in_the_cell": {"r²SCAN+rVV10": -2.94, "RPBE": -2.11, "rev-vdW-DF2": -2.72}}, {"reaction": "N(g) → N(surface)", "mean_from_the_starting_surface": {"r²SCAN+rVV10": -7.1, "RPBE": -6.68, "rev-vdW-DF2": -7.34}, "methods_on_its_sign": "they agree"}, {"reaction": "NH₃(g) → N(surface) + 3/2 H₂(g)", "mean_from_the_starting_surface": {"r²SCAN+rVV10": -1.31, "RPBE": -0.82, "rev-vdW-DF2": -1.34}, "methods_on_its_sign": "they agree"}], "taking_off_an_atom": {"about": "The energy to take one atom of the surface into the gas, alone or with ligands from within 5 Å. PET-MAD-S ranked up to 12 unlike atoms that have enough within that reach, mostly with only their own and the nearest others, and DFT relaxed what the easiest of those left behind. That had no further search, so each value is an upper bound on its reaction's energy in this cell. A lone atom was taken from a modified site. Bonds and moves are net changes, since a like atom can drop into the hole. Only these products were tried.", "from_this_surface": [{"leaves_as": "Al(g)", "its_unpaired_electrons_in_r²SCAN+rVV10": 1, "energy_eV": {"r²SCAN+rVV10": 3.71, "RPBE": 3.04, "rev-vdW-DF2": 3.35}, "methods_on_the_sign": "they agree", "bonds_cut": {"Al–Al": 7, "Al–N": 1}, "net_bonds_gained_by_the_rest": {"Al–N": 1}, "atoms_tried": 12, "largest_move_of_the_rest_Å": 0.65}], "from_the_starting_surface": [{"leaves_as": "Al(g)", "its_unpaired_electrons_in_r²SCAN+rVV10": 1, "energy_eV": {"r²SCAN+rVV10": 4.15, "RPBE": 3.53, "rev-vdW-DF2": 3.69}, "methods_on_the_sign": "they agree", "bonds_cut": {"Al–Al": 8}, "atoms_tried": 1, "largest_move_of_the_rest_Å": 0.09}]}, "the_modified_layer": {"about": "All in r²SCAN+rVV10, as means over each group. For the surface's own atoms, two numbers are the values before and after the modification. Bonds are judged by distance. A back bond joins two of the starting surface's atoms, other than H and terminal groups, and counts as broken once it's 25% longer or another atom has gone into it. ICOHP (more negative for a stronger covalent bond, and not a bond energy) and the bond order ICOBI come from our DFT code's own, still provisional projection, and compare only between bonds of the same elements. Bader's charges are left out where their basins are in doubt. Löwdin's depend on the projection, and show only trends.", "added_atoms": [{"atoms": "9 N, bonded to 3 Al", "height_over_those_Å": 0.27, "Bader_charge_e": -2.44, "Löwdin_charge_e": -1.05, "N–Al": {"length_Å": 1.818, "range_Å": [1.8, 1.86], "ICOHP_eV": -6.69, "ICOBI": 0.81}}, {"atoms": "6 N, bonded to 4 Al", "height_over_those_Å": 0.36, "Bader_charge_e": -2.57, "Löwdin_charge_e": -1.01, "N–Al": {"length_Å": 1.928, "range_Å": [1.85, 2.07], "ICOHP_eV": -5.25, "ICOBI": 0.61}}, {"atoms": "1 N, bonded to 4 Al, with at least one of those over 0.6 Å above it", "height_over_those_Å": -0.03, "Bader_charge_e": -2.53, "Löwdin_charge_e": -1.03, "N–Al": {"length_Å": 1.886, "range_Å": [1.86, 1.93], "ICOHP_eV": -5.2, "ICOBI": 0.58}}], "lowest_and_highest_added_atom_over_the_starting_top_Å": [-0.95, 1.65], "mean_distance_to_the_nearest_like_added_atom_Å": {"N": 3.07}, "the_surface's_atoms": [{"atoms": "7 Al, bonded to 1 N of the added atoms", "rise_Å": 0.25, "Bader_charge_e": [0.0, null], "change_of_Löwdin_charge_e": 0.22, "back_bonds_an_atom": {"before": 11.4, "kept": 9.3, "broken": 2.1, "new": {"Al": 0.3}}, "kept_back_bonds": {"to": "Al", "length_Å": [2.836, 2.946], "ICOHP_eV": [-1.69, -1.52], "ICOBI": [0.243, 0.218]}}, {"atoms": "1 Al, bonded to 2 N of the added atoms", "rise_Å": 0.89, "Bader_charge_e": [0.01, 1.38], "change_of_Löwdin_charge_e": 0.51, "back_bonds_an_atom": {"before": 12.0, "kept": 7.0, "broken": 5.0}, "kept_back_bonds": {"to": "Al", "length_Å": [2.838, 2.894], "ICOHP_eV": [-1.67, -1.5], "ICOBI": [0.242, 0.201]}}, {"atoms": "13 Al, bonded to 3 N of the added atoms", "rise_Å": 0.94, "Bader_charge_e": [0.0, 2.42], "change_of_Löwdin_charge_e": 1.06, "back_bonds_an_atom": {"before": 8.0, "kept": 4.5, "broken": 3.5, "new": {"Al": 0.3}}, "kept_back_bonds": {"to": "Al", "length_Å": [2.838, 3.079], "ICOHP_eV": [-2.11, -0.69], "ICOBI": [0.326, 0.073]}}, {"atoms": "1 lifted Al, bonded to 3 N of the added atoms", "rise_Å": 1.57, "Bader_charge_e": [0.0, 2.45], "change_of_Löwdin_charge_e": 1.11, "back_bonds_an_atom": {"before": 8.0, "kept": 4.0, "broken": 4.0}, "kept_back_bonds": {"to": "Al", "length_Å": [2.82, 3.163], "ICOHP_eV": [-2.58, -0.41], "ICOBI": [0.39, 0.03]}}, {"atoms": "1 Al, bonded to 4 N of the added atoms", "rise_Å": 0.97, "Bader_charge_e": [0.0, 2.5], "change_of_Löwdin_charge_e": 1.11, "back_bonds_an_atom": {"before": 8.0, "kept": 4.0, "broken": 4.0, "new": {"Al": 1.0}}, "kept_back_bonds": {"to": "Al", "length_Å": [2.839, 3.01], "ICOHP_eV": [-2.06, -0.51], "ICOBI": [0.32, 0.039]}}], "broken_back_bonds_in_the_cell": 54}, "levels_eV": {"work_function_before_and_after": {"r²SCAN+rVV10": [4.42, 3.6], "RPBE": [4.24, 3.42], "rev-vdW-DF2": [4.44, 3.77]}, "its_change": {"r²SCAN+rVV10": -0.82, "RPBE": -0.82, "rev-vdW-DF2": -0.67}}, "other_structures": {"others_that_r²SCAN+rVV10_relaxed_to_within_0.01_to_0.2_eV_a_cell": 7}, "structure": {"about": "Relaxed in r²SCAN+rVV10, in Cartesian Å, and without its 45 deepest atoms.", "cell": [[11.281, 0.0, 0.0], [0.0, 11.281, 0.0], [0.0, 0.0, 27.0]], "added": ["N 7.36 1.04 11.71", "N 5.06 10.09 11.61", "N 4.31 1.82 11.55", "N 5.81 7.02 11.45", "N 3.54 4.86 11.42", "N 9.62 3.37 11.36", "N 10.43 0.30 11.34", "N 2.76 7.90 11.32", "N 0.49 5.69 11.15", "N 8.02 9.38 11.04", "N 6.52 3.96 10.86", "N 1.31 2.64 10.78", "N 2.18 10.90 10.54", "N 8.73 6.29 10.47", "N 11.09 8.63 10.31", "N 8.07 2.47 9.11"], "others": ["Al 5.61 0.55 11.62", "Al 8.67 11.12 11.45", "Al 6.27 8.76 11.44", "Al 4.04 6.60 11.39", "Al 4.77 3.54 11.27", "Al 10.86 2.07 11.18", "Al 3.39 9.59 11.09", "Al 7.93 2.67 11.02", "Al 1.82 4.45 11.01", "Al 10.08 5.06 10.90", "Al 1.08 7.37 10.87", "Al 2.71 1.40 10.82", "Al 6.92 5.79 10.72", "Al 0.31 10.48 10.45", "Al 9.24 8.12 10.30", "Al 7.38 9.97 9.26", "Al 6.50 3.47 8.89", "Al 1.17 2.74 8.72", "Al 2.53 11.07 8.52", "Al 8.66 5.88 8.44", "Al 9.67 3.20 8.43", "Al 0.04 8.56 8.28", "Al 3.92 2.50 8.26", "Al 8.19 0.85 8.20", "Al 2.85 5.31 8.06", "Al 0.08 5.39 8.03", "Al 2.85 8.26 8.03", "Al 5.58 8.53 8.00", "Al 5.40 0.13 7.96", "Al 11.08 0.25 7.96", "Al 5.71 5.79 7.93", "Al 8.60 8.44 7.65", "Al 1.41 1.41 6.11", "Al 1.45 9.89 6.10", "Al 7.05 4.25 6.08"]}, "run_times": ["r²SCAN+rVV10 relaxation of the starting surface in our DFT code, with other functionals' single points (80 atoms): 483 s on 16 vCPUs (AMD EPYC).", "r²SCAN+rVV10 relaxations of a gas in our DFT code, with other functionals' single points, 5 runs (1 to 4 atoms): 29 to 1,029 s each on 8 vCPUs (AMD EPYC, Intel Xeon).", "relaxations with the treatment undone, on the learned potential PET-MAD-S (1.6): 27 s on 32 vCPUs (AMD EPYC 9755).", "r²SCAN+rVV10 relaxations of the surfaces that products leave behind, in our DFT code, with other functionals' single points, 2 runs (79 to 95 atoms): 372 to 446 s each on 32 vCPUs (AMD EPYC, Intel Xeon).", "basin hopping on the learned potentials PET-MAD-XS and PET-MAD-S (1.6), 3 runs (96 atoms): 2,580 to 4,321 s each on 16 vCPUs (AMD EPYC, Intel Xeon).", "random changes to structures, with no calculation: 8 s on 4 vCPUs (AMD EPYC).", "relaxations with a learned potential, and not DFT, 2 runs (96 atoms): 1 to 9 s each on one shared H100.", "r²SCAN+rVV10 relaxations of a coverage's candidates in our DFT code, with other functionals' single points (96 atoms): 1,182 s on 32 vCPUs (AMD EPYC)."]}